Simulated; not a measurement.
{"formula": "Cs3ZnH5", "space_group": "I4/mcm", "property": "point defect", "of": {"defect": "interstitial Zn"}, "method": {"name": "r²SCAN supercell at one k-point, searched from several starting structures in PBEsol, corrected for its size, and set against HSE06's band edges", "program": "VASP 6.6.1, with our DFT code for the band edges and the permittivity, and pydefect 0.10.1 for the correction"}, "notes": ["Charges from +2 to −2 were calculated, in a supercell of 72 atoms whose images lie 11.7 Å apart. There, at one mean-value k-point, away from Γ, VASP relaxed 13 defect structures with PBEsol, and then, with r²SCAN, the best at each charge that the defect held. A relaxation stops, often at its first step in the second functional, once it is predicted to gain under 4 meV more in the first or 8 meV in the second, and that gain is counted. One that runs out of steps may have up to 50 meV left. The size correction (after Kumagai and Oba) uses a static permittivity of 8.0 to 8.6 by axis.", "The remaining notes are on the crystal's structure and ground state.", "The gap in r²SCAN is typically 20 to 30% too narrow, by our tests."], "caution": "Some of these results are doubtful; see the notes after them.", "values": {"host_band_gap_eV": 3.71, "stable_charges": [2, 0, -1], "further_charges_may_be_stable": true, "transition_levels": [{"charges": "+2/0", "above_valence_band_eV": 2.13, "below_conduction_band_eV": 1.58}, {"charges": "0/-1", "above_valence_band_eV": 3.24, "below_conduction_band_eV": 0.47}], "formation_energy_with_fermi_level_at_valence_band_top_eV": {"+2": -1.78, "0": 2.47, "-1": 5.71, "-2": 9.68}, "formation_energy_with_fermi_level_in_mid_gap_eV": 1.93, "growth_for_these_energies": {"chemical_potentials_from_elements_at_0_K_eV": {"Zn": -0.31}, "in_equilibrium_with": ["elemental Cs", "solid Cs₂ZnH₄ from the Materials Project"]}, "unpaired_electrons": {"+2": 0, "0": 0, "-1": 1}, "capture_of_a_carrier": {"charge_before": -1, "captures": "hole", "zero_phonon_line_eV": 3.24, "relaxation_energy_eV": 0.48, "mean_phonon_energy_meV": null, "huang_rhys_factor": null, "classical_barrier_to_nonradiative_capture_eV": null, "emission_peak_if_radiative_eV": 2.76, "emission_width_at_300_K_eV": 0.5}}, "structure": {"cell": {"a": 8.246, "c": 12.206}, "sites": [["Cs", "4a", 0, 0, 0.25], ["Cs", "8h", 0.1781, 0.6781, 0], ["Zn", "4b", 0, 0.5, 0.25], ["H", "4c", 0, 0, 0], ["H", "16l", 0.1149, 0.6149, 0.3297]], "relaxed_in": "r²SCAN", "starting_structure": "a calculated one from the Materials Project"}, "ground_state": {"method": "r²SCAN", "program": "our DFT code", "energy_above_hull_meV_per_atom": 0, "magnetic_order": "none"}, "notes_on_the_results": {"notes": ["Aligned by the mean electrostatic potential, HSE06's valence-band top lies 0.46 eV below r²SCAN's, and its conduction-band bottom 0.15 eV above r²SCAN's, whose gap is 3.10 eV with the supercell's settings. Unless it is said below, a deep level stays put while those edges move, so its depth changes by that edge's shift.", "The level (+2/0) is where those two charges cross, but the charge +1 may be stable between them, since the search for a trapped electron found only one that has at most a quarter of its orbital on any one atom, and whose depth this method can't give. The charge of 0 may not be stable at all, since the state at a charge of +1 may lie lower.", "At a charge of +2, it has 4 H at 1.60 to 1.75 Å, and one H atom has moved 1.9 Å towards it. At a charge of 0, it has 2 H at 1.97 to 2.26 Å, and 3 H atoms have moved 0.8 to 0.9 Å off their sites. At a charge of −1, with one unpaired electron and 42% of the atoms' spin on one Zn, it has 2 H at 1.97 to 2.21 Å, and 2 H atoms have moved 1.5 to 1.7 Å away from it.", "By these energies the crystal can't form from H₂ at 1000 K and 1 bar (−0.71 eV for H), so the growth that needs the least of that gas is taken, whether or not it is the best. From its element at 0 K, whatever else that would form, it costs 0.31 eV less.", "At a charge of −1 the defect can capture a hole from the valence-band top, which frees 3.24 eV. The atoms then rearrange, by 27.6 amu^½ Å in mass-weighted distance, and give 0.48 eV to phonons, so the emission peaks at 2.76 eV. Of that relaxation, 0.33 eV is the correction for the cell's size, mostly for the ions' polarisation beyond it. The motion and its forces are only those within the cell. An atom moves by 1.5 Å or more, so that distance is too long if a like site lies nearer. By the forces that set off that motion, the phonons' mean energy is 86 meV, and so the Huang–Rhys factor is 5.6. That makes the band 0.48 eV wide at half its height in the cold, and 0.50 eV at 300 K. The two states' parabolas cross 4.0 eV up, which is the classical barrier to capture without light. Any error in HSE06's gap passes into these energies. One pair of parabolas doesn't describe so long a move, so the phonons' energy, the Huang–Rhys factor and the barrier can't be trusted. In our tests in GaN, this method's emission peaks were 0.15 to 0.9 eV too low.", "These further numbers aren't settled. A state at a charge of +1 isn't counted, since a carrier might trap itself more deeply. If it is counted, then by r²SCAN's own states, at +2, +1, 0, −1 and −2, the metastable (+2/+1) lies 1.25 eV below the conduction-band bottom. At a charge of +1 the search for a trapped electron found one that is bound by 1.50 eV, but only 14% of it lies on its leading atom. The distortion that traps the electron costs 0.40 eV, so that its light would peak at 1.81 eV.", "With the Fermi level less than 0.89 eV above the valence-band top its energy is below zero, so it would form until it had pushed the Fermi level back.", "Each charge's spin was chosen at a k-point that splits degenerate levels, and in PBEsol unless another came close there, so a higher one may be the true one. Only its likeliest places were calculated, so a lower one may have been missed. Only the nearest neighbours are listed, so longer bonds may be left out. HSE06 often makes so wide a gap too narrow, by a few tenths of an eV or, in the widest, by over 2 eV, so levels may lie further from one edge or both than is given, and one just inside the true gap may be missed. The edges' error also passes into the formation energies of charged states, and of those with a shallow or localised carrier."], "on_the_method": {"known_error": "This sort of defect wasn't checked systematically, but donors' levels deeper than 0.1 eV were 0.4 eV from measured ones on average, and anion vacancies' 0.6 eV; formation energies were 0.5 eV off for Schottky and Frenkel pairs, nearly all in halides, and a like calculation of neutral oxygen vacancies was 0.8 eV off."}}, "run_times": {"this_property": ["Our DFT code, r²SCAN single point (18 atoms, 3×3×3 k-mesh): 7 s on 4 vCPUs (AMD EPYC).", "Our DFT code, HSE06 single point (18 atoms, 16 k-points): 36 s on 16 vCPUs (AMD EPYC).", "Our DFT code, r²SCAN single point with band energies (18 atoms, 75 k-points, bands at 4 k-points): 10 s on 4 vCPUs (AMD EPYC).", "Our DFT code, r²SCAN DFPT Γ-point phonons, permittivity and Born charges with their ground state (18 atoms, 3×3×3 k-mesh, further k-points of its own for the field's response): 28 s on 16 vCPUs (AMD EPYC).", "pydefect, finite-size charge corrections, 23 runs: 2 to 4 s each on 4 vCPUs, summing to 57 s.", "Its runs, timed or not, include those on the perfect crystal, and any on an element, but not those behind its hull of competing phases."]}}